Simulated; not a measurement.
{"formula": "Sc3P2S", "space_group": "P-3m1", "property": "relaxed structure and formation energy", "method": {"name": "r²SCAN", "program": "dft", "known_error": "On compounds other than oxides and halides in our tests, it missed measured formation enthalpies by 0.06 eV per atom and volumes by 1.6% on average. Its competing phases and elements may have used any of our builds. Put on one zero, their energies agreed within 0.13 meV per atom in nine of ten, but about one magnetic run in fifty ended in another state."}, "notes": ["A learned potential took the relaxation's first steps, and DFT finished it. No distortion of lower symmetry was looked for, except any that an order of spins or orbitals brings, so the crystal may be unstable against one.", "The hull is built from a list of measured and predicted phases of these elements, in the same method. Most of those were relaxed by a learned potential and then loosely by DFT, which in a few left the potential's cell as it was.", "In our tests the cohesive energies of 22 transition metals missed by 0.4 eV per atom on average, and a compound carries its elements' errors in proportion.", "The states at the Fermi level are averaged over about 0.1 eV.", "A label such as Sc1 counts that element's sites, in the structure's order.", "The formation energy is relative to hcp Sc (ferromagnetic in r²SCAN, unlike the real metal; the moments lower that metal by about 40 meV per Sc atom), black P (measured enthalpies usually start from red P or else from white P, which lies higher) and orthorhombic S₈."], "values": {"formation_energy_eV_per_atom": -1.888, "energy_above_hull_meV_per_atom": 11, "cohesive_energy_eV_per_atom": 5.52, "band_gap_eV": 0.0, "states_at_fermi_level_per_eV_per_atom": 0.25, "unenhanced_sommerfeld_coefficient_mJ_per_K2_per_mol_of_atoms": 0.58, "density_g_per_cm3": 3.43, "volume_Å3_per_atom": 18.48, "magnetic_order": "none", "dimensions_of_bonding": 3, "is_polar": false, "nearest_neighbours_Å": {"Sc–P": 2.59, "Sc–S": 2.69}, "neighbours": {"Sc1": "6 P at 2.65 Å and 12 Sc (6 at 3.68 and 6 at 3.74 Å) [ScP₆ octahedron]", "Sc2": "3 P at 2.59 Å, 3 S at 2.69 Å and 9 Sc (3 at 3.68 and 6 at 3.74 Å) [ScP₃S₃ octahedron]", "P": "6 Sc (3 at 2.59 and 3 at 2.65 Å)", "S": "6 Sc at 2.69 Å"}, "lowest_mixture_of_other_formulas": [{"formula": "Sc4P3S", "space_group": "Cmmm", "share_of_atoms": 0.667, "formation_energy_eV_per_atom": -1.855, "structure_is_from": "Alexandria"}, {"formula": "Sc2PS", "space_group": "R-3m", "share_of_atoms": 0.333, "formation_energy_eV_per_atom": -1.966, "structure_is_by_analogy": true}], "energy_above_that_mixture_meV_per_atom": 4}, "structure": {"cell": {"a": 3.737, "c": 9.17}, "sites": [["Sc", "1a", 0, 0, 0], ["Sc", "2d", "1/3", "2/3", 0.3247], ["P", "2d", "1/3", "2/3", 0.832], ["S", "1b", 0, 0, 0.5]], "relaxed_in": "r²SCAN", "before_relaxation": {"source": "a calculated one from the Open Quantum Materials Database", "space_group": "P-3m1", "cell": {"a": 3.735, "c": 9.16}, "sites": [["Sc", "1a", 0, 0, 0], ["Sc", "2d", "1/3", "2/3", 0.3246], ["P", "2d", "1/3", "2/3", 0.8326], ["S", "1b", 0, 0, 0.5]]}}, "notes_on_the_results": {"notes": ["Through its 6 P, Sc1 shares edges with 12 Sc, and corners with 6 Sc (Sc–P–Sc 178°). Through its 3 P and 3 S, Sc2 shares edges with 12 Sc, and corners with 6 Sc (Sc–P/S–Sc 178 to 180°).", "The crystal lies 11 meV per atom above another structure of this formula, one from OQMD in space group Immm. That structure has a formation energy of −1.899 eV per atom and 18.4 Å³ per atom, and is listed with 6 atoms in its primitive cell. On its own mesh of k-points, that structure's gap is zero in r²SCAN.", "No lower state came from starting with parallel spins."]}, "run_times": {"relaxation_and_ground_state": ["The learned potential PET-MAD, first guess at the structure, which DFT may not use (6 atoms): 11 s on 4 vCPUs (AMD EPYC).", "r²SCAN single point, 5 runs (6 atoms): from 5 s (400 k-points, light settings) to 10 s (882 k-points) on 4 vCPUs (AMD EPYC), summing to 41 s.", "r²SCAN relaxation (6 atoms, 400 k-points, 5 steps): 12 s on 4 vCPUs (AMD EPYC).", "r²SCAN single point with band energies (6 atoms, 540 k-points, bands at 202 k-points): 9 s on 4 vCPUs (AMD EPYC).", "Together these used 4.9 vCPU-minutes."]}}